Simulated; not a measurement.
{"formula": "C14H12CdN4O2S2", "space_group": "P-1", "property": "Bader charges", "method": {"name": "r²SCAN+rVV10, with Bader's analysis of the density", "program": "our DFT code", "known_error": "In our tests on over 100 crystals, our DFT code's and VASP's mean charges of an element differed by 0.01 e in the median, and by about 0.3 e at most, in perchlorates, where our DFT code's match a calculation with all the electrons."}, "notes": ["Sites are numbered by element in the order of the structure's list, and are given only where an element's atoms differ by 0.05 e or more.", "A Bader charge is not an oxidation state: in a salt it's usually smaller, and in an alloy it also counts how the atoms share the space.", "Our own script averages the atoms' charges, and gives any maximum of the density on a bond between two like atoms of a non-metal or metalloid to those atoms.", "The remaining notes are on the crystal's structure and ground state.", "In a crystal of molecules, the gap in r²SCAN+rVV10 was typically 35 to 45% narrower than by G₀W₀ in our tests."], "values": {"mean_charges_e": {"Cd": 1.22, "C": 0.33, "O": -1.16, "N": -1.36, "H": 0.13, "S": 0.14}, "charges_of_unlike_sites_e": {"C1": 0.53, "C2": 1.12, "C3": 0.55, "C4": 0.56, "C5": -0.02, "C6": 0.42, "C7": -0.02, "C8": -0.03, "C9": 0.57, "C10": 0.53, "C11": 0.0, "C12": -0.02, "C13": -0.02, "C14": 0.52, "O1": -1.22, "O2": -1.1, "N1": -1.34, "N2": -1.4, "N3": -1.38, "N4": -1.34, "H1": 0.65, "H2": 0.1, "H3": 0.13, "H4": 0.07, "H5": 0.06, "H6": 0.11, "H7": 0.08, "H8": 0.1, "H9": 0.03, "H10": 0.09, "H11": 0.08, "H12": 0.09, "S1": 0.17, "S2": 0.11}, "mean_basin_volumes_Å3": {"Cd": 16.0, "C": 10.1, "O": 14.0, "N": 17.0, "H": 6.1, "S": 31.1}}, "structure": {"cell": {"a": 8.351, "b": 9.727, "c": 10.595, "alpha": 101.21, "beta": 108.76, "gamma": 93.96}, "sites": [["Cd", "2i", 0.186, 0.1723, 0.4113], ["C", "2i", 0.0217, 0.7556, 0.8731], ["C", "2i", 0.1125, 0.3739, 0.209], ["C", "2i", 0.1252, 0.9836, 0.8781], ["C", "2i", 0.1297, 0.8718, 0.4654], ["C", "2i", 0.1477, 0.7554, 0.996], ["C", "2i", 0.2061, 0.518, 0.4398], ["C", "2i", 0.2599, 0.9903, 0.9981], ["C", "2i", 0.2707, 0.8747, 0.0578], ["C", "2i", 0.2638, 0.3337, 0.7353], ["C", "2i", 0.2896, 0.3389, 0.2133], ["C", "2i", 0.3682, 0.383, 0.1281], ["C", "2i", 0.3937, 0.7303, 0.7681], ["C", "2i", 0.4709, 0.6526, 0.8624], ["C", "2i", 0.483, 0.7729, 0.6891], ["O", "2i", 0.0854, 0.4911, 0.1556], ["O", "2i", 0.1011, 0.394, 0.3438], ["N", "2i", 0.0098, 0.8681, 0.8168], ["N", "2i", 0.0528, 0.8439, 0.5342], ["N", "2i", 0.1742, 0.3841, 0.791], ["N", "2i", 0.3616, 0.2608, 0.3014], ["H", "2i", 0.017, 0.4709, 0.8311], ["H", "2i", 0.1092, 0.0718, 0.8282], ["H", "2i", 0.1501, 0.6643, 0.041], ["H", "2i", 0.178, 0.6116, 0.3994], ["H", "2i", 0.1729, 0.5247, 0.5319], ["H", "2i", 0.3033, 0.443, 0.0559], ["H", "2i", 0.3541, 0.0841, 0.0428], ["H", "2i", 0.2667, 0.7575, 0.7544], ["H", "2i", 0.3418, 0.5085, 0.4632], ["H", "2i", 0.3752, 0.8757, 0.1509], ["H", "2i", 0.4056, 0.619, 0.9268], ["H", "2i", 0.43, 0.8357, 0.6155], ["S", "2i", 0.2428, 0.9058, 0.372], ["S", "2i", 0.3977, 0.2661, 0.6637]], "relaxed_in": "r²SCAN+rVV10", "starting_structure": "a measured one from the Crystallography Open Database"}, "ground_state": {"method": "r²SCAN+rVV10", "program": "our DFT code", "energy_above_hull_meV_per_atom": 262, "magnetic_order": "none"}, "notes_on_the_results": {"notes": ["The remaining notes are on the crystal's structure and ground state.", "Its volume ends 6% smaller than in the measured structure from which it began. The calculation leaves out thermal and zero-point expansion."]}, "run_times": {"this_property": ["Our DFT code, r²SCAN+rVV10 single point with Bader charges (70 atoms, 60 k-points): 1.8 min on 16 vCPUs (Intel Xeon)."]}}